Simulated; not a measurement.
{"formula": "Ti6OS2", "space_group": "C2/m", "property": "optical response and colour of a metal", "method": {"name": "r²SCAN", "program": "dft", "known_error": "In our tests on 21 metals, its reflectance near 633 nm missed the measured one by 4 percentage points in the median, but by 19 to 28 in copper, TiN and AuAl₂, and in an earlier test by 38 in VN."}, "notes": ["The spectrum is that of independent particles, without local fields or spin–orbit coupling. The free electrons' damping isn't calculated, but taken as 0.1 eV. The transitions between bands are smeared by 0.1 eV, and their lifetimes, which would smooth peaks and dips, are left out.", "A reflectance is a flat surface's at normal incidence, and the colour is that of its mirror reflection in daylight. They and ε are means over polarisations. The film is free-standing and has that mean ε, and the sunlight is AM1.5G. The sphere is far smaller than the wavelength, and a value for a range is a mean over photon energy.", "The lowest plasmon is taken as the first energy at which ε₁ rises through zero with an ε₂ under 2, or under 5 if that zero is sharp. The strongest peak of energy loss can lie far higher. Over 8 eV ε₁ often grazes zero, so the plasmon can be many eV wide, and another zero could have counted. Its energy hasn't been tested against measurement."], "structure": {"cell": {"a": 10.08, "b": 3.226, "c": 7.5, "beta": 91.87}, "sites": [["Ti", "4i", 0.0541, 0, 0.7356], ["Ti", "4i", 0.3553, 0, 0.5646], ["Ti", "4i", 0.3609, 0, 0.9476], ["O", "2a", 0, 0, 0], ["S", "4i", 0.259, 0, 0.2489]], "relaxed_in": "r²SCAN", "starting_structure": "a calculated one from the Alexandria database"}, "values": {"unscreened_plasma_energy_of_free_electrons_eV": 2.26, "polarisation_of_plasmon_and_onset": "none, as they are those of the mean ε", "lowest_plasmon_eV": 19.96, "interband_onset_eV": null, "reflectance_percent": {"450 nm": 56, "550 nm": 57, "633 nm": 57, "650 nm": 57}, "permittivity_at_633_nm": {"ε1": -1.1, "ε2": 23}, "interband_ε2": {"0.5 eV": 87, "0.75 eV": 61, "1 eV": 50, "1.25 eV": 37, "1.5 eV": 29, "2 eV": 22, "3 eV": 14, "5 eV": 7.3}, "plasmonic_quality_−ε1/ε2_at_633_nm": 0.05, "colour_CIELAB": {"L*": 80, "a*": 0, "b*": 1, "C*": 1}, "sunlight_absorbed_by_an_opaque_piece_percent": 40, "daylight_through_a_10_nm_film_percent": 20, "width_of_hyperbolic_range_eV": 0.0, "absorption_of_a_small_sphere_in_water_um2_per_um3": {"400 to 700 nm": 14, "700 to 1350 nm": 4.3}, "mean_interband_ε2_from_800_to_2500_nm": 50}, "ground_state": {"method": "r²SCAN", "program": "dft", "energy_above_hull_meV_per_atom": 63, "magnetic_order": "none"}, "notes_on_the_results": {"notes": ["The mean ε₁ first rises through zero at 0.19 eV, but with an ε₂ of 201 that is too damped to count as a plasmon. The lowest zero that is sharp, or has little loss, is the plasmon at 19.96 eV.", "The mean ε₂ of the transitions between bands is already over 1 at 0.3 eV, the lowest energy that is looked at, so no onset is given. A clear window, in which it stays under 1 just above the plasmon, is looked for only where the plasmon lies under 5 eV.", "At 633 nm, by axis, ε is −3.9 + 23i at 28° from a, −3.1 + 24i along b and 3.6 + 21i at 26° from c. Depending on the polarisation, the reflectance runs from 52 to 59%, a contrast of 6 points by the unrounded values.", "The absorption of a small sphere of it in water has no strong, clear peak between 0.5 and 5 eV, but rises to 72 μm² per μm³ by 5 eV. The sphere's plasmon needs ε₁ near −3.5 and a small ε₂.", "From 0.54 eV to 2.54 eV, ε₁ is negative for one polarisation and positive for another, and that is the widest of several such stretches. But to count as hyperbolic it has to be larger in size than ε₂ in both, and no such range is 0.05 eV wide. Within that stretch it comes nearest at 1.96 eV, where ε is −3.9 + 23i at 28° from a and 3.6 + 21i at 26° from c."]}, "run_times": {"this_property": ["r²SCAN single point with independent-particle optics (9 atoms, 588 k-points, 294-point k-mesh for the optics, 115 bands, k·p interpolation between the k-points): 71 s on 16 vCPUs (Intel Xeon)."]}}